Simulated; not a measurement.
{"reaction": "ReCp(CO)2(N2) → ReCp(CO)2 + N2", "what": "Loss of N2 from dicarbonyl(cyclopentadienyl)(dinitrogen)rhenium as a neutral molecule, in the gas", "ligands": {"Cp": "cyclopentadienyl", "CO": "carbonyl", "N2": "dinitrogen"}, "about": "Each species is calculated as one uncharged molecule in vacuum, in its lowest form found, whatever its form in a real solid, liquid or vapour. Molecules are chosen to fill series, and some have never been made.", "series": ["Loss of L from ReCp(CO)2L as a neutral molecule, in the gas"], "method": {"program": "The DFT code, in Gaussian basis sets, with all electrons and scalar relativity (X2C).", "structures": "Shapes, conformers and spins were searched with the learned potential OrbMol-v2. The lowest few of each spin were then relaxed in PBE0-D3(BJ), which also gave the harmonic vibrations. That used x2c-TZVPPall on C and H, and the energies' basis on other atoms.", "energies": "Single points on those structures, each with a search for lower electronic states, in x2c-TZVPPall (quadruple zeta from K on) with added diffuse functions, and with no counterpoise correction. Open shells are unrestricted, and so is a singlet where that lowers it. Each species has the spin that is lowest in ωB97M-V, which is the main method. ωB97M(2) is a double hybrid. Its second-order term can fail badly for a partly filled d shell, above all in the first row.", "CCSD(T)": "On restricted Hartree–Fock orbitals, in x2c-TZVPPall, plus MP2's change on going to x2c-QZVPPall with added diffuse functions. Hf to Hg instead have cc-pwCVTZ-PP and cc-pwCVQZ-PP, with core potentials. The valence is correlated, with any shells just under it, and the rest is frozen. It isn't extrapolated to a complete basis.", "thermal_terms": "An ideal gas at 1 bar, of rigid rotors with PBE0-D3(BJ)'s unscaled harmonic vibrations. The entropy of modes under about 100 cm⁻¹ is damped by Grimme's formula. Only one conformer counts, so entropies and free energies of floppy molecules are rough. All the methods share these terms, and the spin–orbit shift.", "charges_and_bond_orders": "Intrinsic charges and spin populations come from the DFT code's own form of intrinsic atomic orbitals, and bond orders are Wiberg–Mayer indices in similar orbitals.", "spin_orbit_coupling": "Its shift is that of self-consistent two-component PBE0, in a triple-zeta basis with spin–orbit core potentials on heavy atoms. A light degenerate radical has its first-order lowering instead, and a free F, Cl or Br atom has its hydride's shift plus that lowering (an atom's from the DFT code's built-in PBE atom)."}, "check_against_measurements": "This reaction counts as unchecked, as the check had too few cases like it. On 25 measured binding enthalpies of neutral ligands (mostly CO on transition metals, and amines and ethers on group 13), ωB97M-V is off by a mean of 13 kJ/mol (12%), and misses the marks that were set beforehand.", "check_of_the_search": "Of 139 random reactions that were searched again, with 2.5 times the effort and other random starts, 0 of 263 species and 2 of 32 saddles came out over 4 kJ/mol lower. The largest fall in a barrier was 41 kJ/mol (13%). The reaction enthalpies moved by a mean of 0.1 kJ/mol (0.04%). That leaves out 1 whose repeat hadn't ended.", "products_less_reactants": {"enthalpy_at_298_K_kJ_per_mol": {"ωB97M-V": 137.9, "PBE0-D3(BJ)": 162.5, "r²SCAN-D4": 172.6, "ωB97M(2)": 151.5, "CCSD(T)": 140.3}, "agreement": "The 5 values agree on its sign. They span 35 kJ/mol, or 25% of ωB97M-V's.", "its_parts_kJ_per_mol": {"ωB97M-V electronic energy": 149.2, "spin–orbit shift": -4.7, "PBE0-D3(BJ) zero-point energy": -9.4, "heating to 298 K": 2.7}, "PBE0-D3(BJ)_entropy_at_298_K_J_per_mol_K": 148, "ωB97M-V_Gibbs_energy_at_1_bar_kJ_per_mol": {"298 K": 94, "500 K": 63, "700 K": 33}, "D3(BJ)_dispersion's_part_of_PBE0's_value_kJ_per_mol": 9.7}, "the_broken_bond_in_PBE0-D3(BJ)": {"ligand": "N2", "distances_Å": {"Re–N": 1.967}, "bond_order": 0.71, "relaxed_force_constant_N_per_m": 270, "ligand's_intrinsic_charge_e": -0.06, "ligand's_Bader_charge_e": -0.28, "electronic_energy_to_part_the_unrelaxed_fragments_kJ_per_mol": 183, "their_relaxation_afterwards_kJ_per_mol": {"the rest": -7, "the ligand": -2}}, "ceilings_on_the_rate": {"method": "A rough ceiling, as no path was searched: the equilibrium constant, times the rate at which the two products would rejoin if every collision of hard spheres 5 Å across did so, and at most kT/h. A barrier to rejoining, a change of spin or the need to line up makes the real rate lower, perhaps by powers of ten. It's the forward rate alone, in the high-pressure limit, so a small molecule at a reactor's pressure can be far slower, and a surface far faster. The rates aren't checked against measurements, and an error of 10 kJ/mol changes one 8-fold at 300 °C. The methods share their entropies, whose error can be tenfold too, and isn't in the spread.", "200 °C": {"log10_of_the_rate_per_s": {"ωB97M-V": 2.5, "PBE0-D3(BJ)": -0.2, "r²SCAN-D4": -1.4, "ωB97M(2)": 1.0, "CCSD(T)": 2.2}, "spread_across_methods_in_powers_of_ten": 3.8, "in_ωB97M-V": {"set_by": "the products' parting", "ΔH_kJ_per_mol": 137, "log10_of_the_prefactor_of_exp(−ΔH/RT)_per_s": 17.6}}, "300 °C": {"log10_of_the_rate_per_s": {"ωB97M-V": 5.1, "PBE0-D3(BJ)": 2.9, "r²SCAN-D4": 1.9, "ωB97M(2)": 3.9, "CCSD(T)": 4.9}, "spread_across_methods_in_powers_of_ten": 3.2, "in_ωB97M-V": {"set_by": "the products' parting", "ΔH_kJ_per_mol": 136, "log10_of_the_prefactor_of_exp(−ΔH/RT)_per_s": 17.5}}, "400 °C": {"log10_of_the_rate_per_s": {"ωB97M-V": 6.9, "PBE0-D3(BJ)": 5.0, "r²SCAN-D4": 4.2, "ωB97M(2)": 5.9, "CCSD(T)": 6.8}, "spread_across_methods_in_powers_of_ten": 2.7, "in_ωB97M-V": {"set_by": "the products' parting", "ΔH_kJ_per_mol": 135, "log10_of_the_prefactor_of_exp(−ΔH/RT)_per_s": 17.4}}}, "species": [{"species": "ReCp(CO)2(N2)", "name": "dicarbonyl(cyclopentadienyl)(dinitrogen)rhenium", "formula": "C7H5N2O2Re", "spin": "singlet", "spins_tried": ["singlet", "triplet", "quintet"], "starts_relaxed": {"by the learned potential": 34, "by DFT, until clearly higher": 4}, "in_PBE0-D3(BJ)": {"bonds_to_the_centre": [{"ligand": "Cp", "count": 1, "binds": "by 5 of its 5 possible donor atoms", "distances_Å": {"Re–C": [2.256, 2.258, 2.299, 2.3, 2.302]}, "sum_of_those_bonds'_orders": 1.33, "ligand's_intrinsic_charge_e": -0.28}, {"ligand": "CO", "count": 2, "distances_Å": {"Re–C": 1.904}, "bond_order": 1.18, "relaxed_force_constant_N_per_m": 392, "ligand's_intrinsic_charge_e": -0.13}, {"ligand": "N2", "count": 1, "distances_Å": {"Re–N": 1.967}, "bond_order": 0.71, "relaxed_force_constant_N_per_m": 270, "ligand's_intrinsic_charge_e": -0.06}], "angles_degrees": {"C–Re–C": [89], "C–Re–Cp": [125], "C–Re–N": [91, 92], "Cp–Re–N": [125]}, "centre's_charge_e": {"intrinsic": 0.6, "Bader": 1.25}, "dipole_moment_D": 4.43, "highest_filled_level_eV": -6.4, "orbital_gap_eV": 5.58, "zero_point_energy_kJ_per_mol": 291.7, "entropy_at_298_K_J_per_mol_K": 442, "strongest_harmonic_infrared_bands_[cm⁻¹,km/mol]": [[534, 49], [626, 42], [2031, 1204], [2081, 1023], [2287, 535]], "atoms_Å": "Re 0.000 0.000 0.000; C 0.450 2.186 0.551; C 1.429 1.368 1.177; C 0.789 0.507 2.101; C -0.616 0.772 2.031; C -0.821 1.803 1.079; H 0.635 2.965 -0.170; H 2.489 1.394 0.977; H 1.272 -0.210 2.744; H -1.381 0.296 2.623; H -1.771 2.240 0.818; C -0.598 -1.782 0.303; O -0.981 -2.835 0.561; C -1.235 0.147 -1.441; O -2.017 0.296 -2.271; N 1.413 -0.625 -1.217; N 2.258 -0.926 -1.867"}}, {"species": "ReCp(CO)2", "name": "dicarbonyl(cyclopentadienyl)rhenium", "formula": "C7H5O2Re", "spin": "singlet", "spins_tried": ["singlet", "triplet", "quintet"], "electronic_energies_of_other_low_spins_over_this_one_kJ_per_mol": {"triplet": {"ωB97M-V": 24.9, "PBE0-D3(BJ)": 25.3, "r²SCAN-D4": 21.1, "ωB97M(2)": 41.5}}, "starts_relaxed": {"by the learned potential": 58, "by DFT, until clearly higher": 3}, "in_PBE0-D3(BJ)": {"bonds_to_the_centre": [{"ligand": "Cp", "count": 1, "binds": "by 5 of its 5 possible donor atoms", "distances_Å": {"Re–C": [2.175, 2.175, 2.283, 2.284, 2.301]}, "sum_of_those_bonds'_orders": 1.75, "ligand's_intrinsic_charge_e": -0.24}, {"ligand": "CO", "count": 2, "distances_Å": {"Re–C": 1.898}, "bond_order": 1.25, "relaxed_force_constant_N_per_m": 385, "ligand's_intrinsic_charge_e": -0.16}], "angles_degrees": {"C–Re–C": [91], "C–Re–Cp": [124]}, "centre's_charge_e": {"intrinsic": 0.55, "Bader": 1.07}, "dipole_moment_D": 4.25, "highest_filled_level_eV": -6.11, "orbital_gap_eV": 3.31, "zero_point_energy_kJ_per_mol": 267.4, "entropy_at_298_K_J_per_mol_K": 398, "strongest_harmonic_infrared_bands_[cm⁻¹,km/mol]": [[532, 24], [623, 38], [818, 29], [2007, 1352], [2065, 1058]], "atoms_Å": "Re 0.000 0.000 0.000; C 1.461 1.336 -0.900; C 1.381 1.757 0.468; C 1.803 0.665 1.265; C 2.205 -0.408 0.432; C 1.969 -0.001 -0.923; H 1.239 1.939 -1.766; H 1.062 2.723 0.824; H 1.810 0.649 2.345; H 2.612 -1.351 0.756; H 2.194 -0.573 -1.808; C -1.444 0.913 -0.826; O -2.233 1.532 -1.396; C -0.480 -1.622 -0.862; O -0.664 -2.595 -1.454"}}, {"species": "N2", "name": "nitrogen", "formula": "N2", "smiles": "N#N", "spin": "singlet"}], "run_times": ["search over shapes, conformers and spins, with the learned potential OrbMol-v2, 3 runs (2 to 17 atoms): 12 to 241 s each on 4 vCPUs (AMD EPYC).", "PBE0-D3(BJ) relaxations and vibrations, in the DFT code, 2 runs (15 to 17 atoms): 1,960 to 1,970 s each on 8 vCPUs (AMD EPYC).", "single points in four functionals, with PBE0's charges and bond orders, in the DFT code, 3 runs (15 to 17 atoms): 318 to 714 s each on 8 vCPUs (AMD EPYC).", "PBE0-D3(BJ) relaxations and vibrations, in the DFT code (2 atoms): 4 s on 4 vCPUs (AMD EPYC).", "single points in four functionals, with PBE0's charges and bond orders, in the DFT code (2 atoms): 9 s on 4 vCPUs (AMD EPYC).", "PBE0 single points without and with spin–orbit coupling, in the DFT code, 2 runs (15 to 17 atoms): 28 to 29 s each on 8 vCPUs (AMD EPYC).", "CCSD(T) in a triple-zeta basis, and MP2 in a quadruple-zeta one, in the DFT code (17 atoms): 30 s on one H200.", "CCSD(T) in a triple-zeta basis, and MP2 in a quadruple-zeta one, in the DFT code (15 atoms): 425 s on 32 vCPUs (AMD EPYC).", "PBE0 single points without and with spin–orbit coupling, in the DFT code (2 atoms): 3 s on 4 vCPUs (AMD EPYC).", "CCSD(T) in a triple-zeta basis, and MP2 in a quadruple-zeta one, in the DFT code (2 atoms): 3 s on 4 vCPUs (AMD EPYC).", "PBE0-D3(BJ) single points of the two unrelaxed fragments, in the DFT code (15 atoms): 62 s on 8 vCPUs (AMD EPYC)."]}